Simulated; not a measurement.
{"formula": "La12Co6Ga", "space_group": "Im-3", "property": "Bader charges", "method": {"name": "r²SCAN, with Bader's analysis of the density", "program": "our DFT code", "known_error": "In our tests on over 100 crystals, our DFT code's and VASP's mean charges of an element differed by 0.01 e in the median, and by about 0.3 e at most, in perchlorates, where our DFT code's match a calculation with all the electrons."}, "notes": ["A Bader charge is not an oxidation state: in a salt it's usually smaller, and in an alloy it also counts how the atoms share the space.", "Our own script averages the atoms' charges, and gives any maximum of the density on a bond between two like atoms of a non-metal or metalloid to those atoms.", "Electrons between the atoms, as in an electride, count as an atom's unless the density has a maximum there.", "The remaining notes are on the crystal's structure and ground state.", "r²SCAN puts the magnetic metals Cr, Fe and Co too low in energy beside many of their compounds, so one that has been made can seem unstable, most of all where that element is among its competing phases.", "r²SCAN can give a metal moments that are too large, or that the real one lacks, and can choose the wrong order."], "caution": "The crystal's structure or ground state is in some doubt; see the notes after the results.", "values": {"mean_charges_e": {"La": 0.85, "Co": -1.31, "Ga": -1.74}, "mean_basin_volumes_Å3": {"La": 28.2, "Co": 22.3, "Ga": 41.6}, "electrons_outside_the_atoms_per_formula_unit": 0.59}, "structure": {"cell": {"a": 10.136}, "sites": [["La", "24g", 0, 0.19, 0.3077], ["Co", "12e", 0.1118, 0, 0.5], ["Ga", "2a", 0, 0, 0]], "relaxed_in": "r²SCAN", "starting_structure": "a calculated one from the Alexandria database"}, "ground_state": {"method": "r²SCAN", "program": "our DFT code", "energy_above_hull_meV_per_atom": 75, "magnetic_order": "ferrimagnetic", "kind_of_order_is_decided_in_this_method": false}, "notes_on_the_results": {"notes": ["The density has maxima away from the nuclei, whose 0.59 electrons per formula unit belong to no atom.", "The remaining notes are on the crystal's structure and ground state.", "The magnetic order is undecided, since the lowest states are too close to rank with confidence.", "A non-collinear magnetic order, of which none was calculated, is likely to be lower."]}, "run_times": {"this_property": ["Our DFT code, r²SCAN single point with Bader charges (19 atoms, 6×6×6 k-mesh, spin-polarised): 3.1 min on 16 vCPUs (AMD EPYC)."]}}